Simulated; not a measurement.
{"formula": "TiRu3O8", "space_group": "Immm", "property": "surface energy and work function", "of": {"face": "(1 1 0)", "terminations": ["O, with RuO2 at 0.13 Å beneath it as cut", "Ti, with O at 0.92 Å beneath it as cut"]}, "method": {"name": "r²SCAN on a slab", "program": "dft", "known_error": "In our r²SCAN tests on four faces of Fe and Ni, work functions were 0.25 to 1.0 eV too low, and Fe's mean surface energy matched measurement; other magnets' are untested."}, "notes": ["Those differ slightly, which adds to the error of any difference between the runs, and can by itself fail a check.", "The surface stress is rough: in our test on one face of a metal, it went from 0.8 to 1.9 N/m with the mesh and the thickness.", "The moments are sizes, for each element's outermost atoms, however deep those lie. Each is within a sphere whose radius is about 0.4 of its atom's shortest bond, so a change in that bond at the face changes the value by that alone.", "The cut breaks 10.4 Ti–O (1.93 to 2.02 Å) and 6.9 Ru–O (1.99 Å) bonds per nm², for the two new faces together.", "The slab's two sides differ, so its energy and stress are their means, and any pair of numbers is in the order of the terminations.", "The slab is bare and stoichiometric. A learned potential (PET-OMat) chose its cut and starting positions, from which r²SCAN relaxed it, with its middle held. A reconstruction may have been missed, and no other thickness was tried.", "The remaining notes are on the crystal's structure and ground state.", "Without a U, r²SCAN can turn an insulating oxide or halide with moments into a metal.", "r²SCAN can give a metal moments that are too large, or that the real one lacks, and can choose the wrong order."], "caution": "Some of these results are doubtful; see the notes after them.", "structure": {"cell": {"a": 5.901, "b": 6.562, "c": 6.548}, "sites": [["Ti", "2a", 0, 0, 0], ["Ru", "2b", 0, 0.5, 0.5], ["Ru", "4f", 0.2579, 0.5, 0], ["O", "4g", 0, 0.3082, 0], ["O", "4h", 0, 0.2101, 0.5], ["O", "8m", 0.2402, 0, 0.2002]], "relaxed_in": "r²SCAN", "starting_structure": "an ordered model of a disordered alloy, made by putting other elements into a structure from the Materials Project or the Crystallography Open Database and relaxing it with the learned potential PET-OMat", "slab": {"atoms": 72, "thickness_A": 13.2, "surface_cell": {"a": 6.55, "b": 8.83, "gamma": 90.0}}}, "values": {"mean_surface_energy_J_per_m2": 2.03, "work_function_eV": [5.83, 3.17], "mean_tensile_surface_stress_averaged_over_directions_N_per_m": -0.5, "outer_atoms_move_out_from_slab_middle_A": [{"O": 0.01}, {"Ti": -0.42}], "moment_within_spheres_of_topmost_atoms_μB": [{"Ru": 0.44}, {"Ru": 0.58}], "their_moment_within_spheres_in_the_crystal_μB": [{"Ru": 1.03}, {"Ru": 1.03}]}, "ground_state": {"method": "r²SCAN", "program": "dft", "energy_above_hull_meV_per_atom": 43, "magnetic_order": "antiferromagnetic", "kind_of_order_is_decided_in_this_method": false}, "notes_on_the_results": {"notes": ["The slab was started in the crystal's magnetic order, and no other was tried, but the spins of some Ru atoms near a face turned over.", "The final run, on a finer mesh than the relaxation's, leaves forces of up to 0.12 eV/Å, so the moves are rough.", "Another cut of this face gives 1.91 J/m².", "The remaining notes are on the crystal's structure and ground state.", "The magnetic order is undecided, since the lowest states are too close to rank with confidence.", "The ground state leaves out spin–orbit coupling, which is strong on Ru, and can change or remove the moments, and with them the order and any gap."]}, "run_times": {"this_property": ["The learned potential PET-OMat, first guess at the structure, which DFT may not use (24 atoms): 9 s on 4 vCPUs (Intel Xeon).", "The learned potential PET-OMat, screening and relaxations of candidate slabs, 4 runs: from 97 s (at most 96 atoms, 1 face) to 4.7 min (at most 96 atoms, 8 faces) on 16 vCPUs, summing to 13 min.", "r²SCAN relaxation in a fixed cell, 2 runs (spin-polarised, cell with vacuum): 3.8 min (48 atoms, 42 k-points, 16 steps) and 6.6 min (72 atoms, 28 k-points, 11 steps) on 16 vCPUs (AMD EPYC).", "r²SCAN single point, 7 runs (spin-polarised): from 52 s (24 atoms, 900 k-points) to 5.5 min (72 atoms, 60 k-points, cell with vacuum) on 16 vCPUs (AMD EPYC), summing to 18 min.", "r²SCAN relaxation in a fixed cell, 2 runs (72 atoms, 30 k-points, spin-polarised, cell with vacuum): 42 min (7 steps) and 57 min (10 steps) on 16 vCPUs (AMD EPYC).", "Together these used 37 vCPU-hours.", "These runs were for 4 cuts of its faces together."]}}